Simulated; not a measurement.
{"formula": "MgRh2In2", "space_group": "P4/mbm", "property": "optical response and colour of a metal", "method": {"name": "r²SCAN", "program": "dft", "known_error": "In our tests on 21 metals, its reflectance near 633 nm missed the measured one by 4 percentage points in the median, but by 19 to 28 in copper, TiN and AuAl₂, and in an earlier test by 38 in VN."}, "notes": ["The spectrum is that of independent particles, without local fields or spin–orbit coupling. The free electrons' damping isn't calculated, but taken as 0.1 eV. The transitions between bands are smeared by 0.1 eV, and their lifetimes, which would smooth peaks and dips, are left out.", "A reflectance is a flat surface's at normal incidence, and the colour is that of its mirror reflection in daylight. They and ε are means over polarisations. The film is free-standing and has that mean ε, and the sunlight is AM1.5G. The sphere is far smaller than the wavelength, and a value for a range is a mean over photon energy.", "The lowest plasmon is taken as the first energy at which ε₁ rises through zero with an ε₂ under 2, or under 5 if that zero is sharp. The strongest peak of energy loss can lie far higher. Over 8 eV ε₁ often grazes zero, so the plasmon can be many eV wide, and another zero could have counted. Its energy hasn't been tested against measurement."], "values": {"unscreened_plasma_energy_of_free_electrons_eV": 4.66, "least_unscreened_plasma_energy_over_polarisations_eV": 4.33, "polarisation_of_plasmon_and_onset": "none, as they are those of the mean ε", "lowest_plasmon_eV": 11.85, "interband_onset_eV": null, "reflectance_percent": {"450 nm": 40, "550 nm": 49, "633 nm": 50, "650 nm": 51}, "permittivity_at_633_nm": {"ε1": -1.9, "ε2": 14}, "interband_ε2": {"0.5 eV": 22, "0.75 eV": 24, "1 eV": 23, "1.25 eV": 19, "1.5 eV": 18, "2 eV": 13, "3 eV": 11, "5 eV": 7.9}, "plasmonic_quality_−ε1/ε2_at_633_nm": 0.13, "colour_CIELAB": {"L*": 75, "a*": -3, "b*": 8, "C*": 9}, "sunlight_absorbed_by_an_opaque_piece_percent": 46, "daylight_through_a_10_nm_film_percent": 34, "width_of_hyperbolic_range_eV": 0.0, "absorption_of_a_small_sphere_in_water_um2_per_um3": {"400 to 700 nm": 18, "700 to 1350 nm": 7.0}, "mean_interband_ε2_from_800_to_2500_nm": 21}, "structure": {"cell": {"a": 7.466, "c": 3.204}, "sites": [["Mg", "2a", 0, 0, 0], ["Rh", "4g", 0.1461, 0.6461, 0], ["In", "4h", 0.348, 0.848, 0.5]], "relaxed_in": "r²SCAN", "starting_structure": "a calculated one from the Alexandria database"}, "ground_state": {"method": "r²SCAN", "program": "dft", "energy_above_hull_meV_per_atom": 69, "magnetic_order": "none"}, "notes_on_the_results": {"notes": ["The free electrons' plasma energy is 4.66 eV (4.8 across c and 4.3 along c). The mean ε₁ first rises through zero at 1.47 eV, but with an ε₂ of 19 that is too damped to count as a plasmon. The lowest zero that is sharp, or has little loss, is the plasmon at 11.85 eV.", "Up to 8 eV, the mean ε₂ of the transitions between bands has a local peak of 27 at 0.9 eV. It is already over 1 at 0.3 eV, the lowest energy that is looked at, so no onset is given. A clear window, in which it stays under 1 just above the plasmon, is looked for only where the plasmon lies under 5 eV.", "At 633 nm, by axis, ε is −5.9 + 17i across c and 6.3 + 8.5i along c. Depending on the polarisation, it reflects 59% across c and 33% along c, a contrast of 26 points.", "The absorption of a small sphere of it in water has no strong, clear peak between 0.5 and 5 eV, but rises to 52 μm² per μm³ by 5 eV. The sphere's plasmon needs ε₁ near −3.5 and a small ε₂.", "From 1.59 eV to 2.75 eV, ε₁ is negative for one polarisation and positive for another, and that is the widest of several such stretches. But to count as hyperbolic it has to be larger in size than ε₂ in both, and no such range is 0.05 eV wide. Within that stretch it comes nearest at 2.40 eV, where ε is −4.4 + 12i across c and 7.5 + 12i along c.", "The remaining notes are on the crystal's structure and ground state.", "Another structure of this formula, one from Alexandria in space group Imma, lies 57 meV per atom below the crystal."]}, "run_times": {"this_property": ["r²SCAN single point with independent-particle optics (10 atoms, 350 k-points, 175-point k-mesh for the optics, 146 bands, k·p interpolation between the k-points): 2.2 min on 4 vCPUs (Intel Xeon)."]}}